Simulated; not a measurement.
{"series": "β-Hydride elimination from NEtMe in MMe2(NEtMe), in the gas", "what_changes": "the central atom, M", "about": "These values are gathered from the members' own records, and the series may have further members that aren't given here. A pair of members is compared in the methods that have both. The methods disagree on it if two put it in opposite orders, each by more than any stated margin, and it's otherwise too close to tell if one is within that margin. Signs are counted likewise. A percentage is null where the mean size is within the margin. Agreement between methods doesn't show that they're right.", "quantities": [{"quantity": "the reaction's enthalpy at 298 K, in kJ/mol", "methods_and_checks": ["Single points, in Gaussian bases, on PBE0-D3(BJ) structures, with shared vibrational and spin–orbit terms. CCSD(T) is in a triple-zeta basis, with MP2's correction to quadruple zeta. A member may never have been made. The check that follows covers only the members that are marked as within it. On 16 measured enthalpies of reductive elimination (of H2, CH4, SiH4 or a halogen, mostly from groups 13 and 14), ωB97M-V is off by a mean of 11 kJ/mol (3.7%), and passes the marks that were set beforehand."], "members": [{"member": "BMe2(NEtMe)", "ωB97M-V": 207.9, "PBE0-D3(BJ)": 215.2, "r²SCAN-D4": 205.6, "ωB97M(2)": 210.2, "CCSD(T)": 208.6}, {"member": "AlMe2(NEtMe)", "ωB97M-V": 167.5, "PBE0-D3(BJ)": 173.2, "r²SCAN-D4": 169.2, "ωB97M(2)": 167.5, "CCSD(T)": 167.9}, {"member": "GaMe2(NEtMe)", "ωB97M-V": 121.2, "PBE0-D3(BJ)": 129.1, "r²SCAN-D4": 124.1, "ωB97M(2)": 126.7, "CCSD(T)": 128.2}, {"member": "InMe2(NEtMe)", "ωB97M-V": 89.0, "PBE0-D3(BJ)": 97.2, "r²SCAN-D4": 93.2, "ωB97M(2)": 95.6, "CCSD(T)": 96.2}], "agreement": {"margin": 4.0, "all methods": {"on_each_member's_sign": {"agree": 4, "disagree": 0}, "on_each_pair's_order": {"agree": 6, "disagree": 0}}, "PBE0-D3(BJ) against ωB97M-V": {"on_each_member's_sign": {"agree": 4, "disagree": 0}, "on_each_pair's_order": {"agree": 6, "disagree": 0}, "mean_difference": 7.27, "mean_absolute_difference_as_percent_of_the_mean_size": 5.0, "mean_absolute_difference_in_changes_between_members_as_percent_of_their_mean_size": 2.0}, "r²SCAN-D4 against ωB97M-V": {"on_each_member's_sign": {"agree": 4, "disagree": 0}, "on_each_pair's_order": {"agree": 6, "disagree": 0}, "mean_difference": 1.62, "mean_absolute_difference_as_percent_of_the_mean_size": 1.9, "mean_absolute_difference_in_changes_between_members_as_percent_of_their_mean_size": 5.1}, "ωB97M(2) against ωB97M-V": {"on_each_member's_sign": {"agree": 4, "disagree": 0}, "on_each_pair's_order": {"agree": 6, "disagree": 0}, "mean_difference": 3.6, "mean_absolute_difference_as_percent_of_the_mean_size": 2.5, "mean_absolute_difference_in_changes_between_members_as_percent_of_their_mean_size": 5.7}, "CCSD(T) against ωB97M-V": {"on_each_member's_sign": {"agree": 4, "disagree": 0}, "on_each_pair's_order": {"agree": 6, "disagree": 0}, "mean_difference": 3.82, "mean_absolute_difference_as_percent_of_the_mean_size": 2.6, "mean_absolute_difference_in_changes_between_members_as_percent_of_their_mean_size": 6.6}}}, {"quantity": "the saddle point's enthalpy over the separate reactants at 298 K, in kJ/mol", "methods_and_checks": ["Single points, in Gaussian bases, on PBE0-D3(BJ) structures, with shared vibrational and spin–orbit terms. CCSD(T) is in a triple-zeta basis, with MP2's correction to quadruple zeta. A member may never have been made. The check that follows covers only the members that are marked as within it. A check on 9 measured activation energies (of β-hydride elimination from alkyls of B, Al and Ga, and of the decay of SiH4, Si2H6 and GeH4) missed its marks, as only 5 gave a saddle in PBE0. With ωB97M-V added for such saddles, 9 of the same cases give one, and ωB97M-V is off by a mean of 10 kJ/mol (6.3%), and most on Si2H6, whose saddle lies under its products. Its changes between like molecules are 83% off, and too few are clear for a verdict."], "members": [{"member": "BMe2(NEtMe)", "ωB97M-V": 228.9, "PBE0-D3(BJ)": 223.8, "r²SCAN-D4": 215.2, "ωB97M(2)": 231.7, "CCSD(T)": 231.9}, {"member": "AlMe2(NEtMe)", "note": "In enthalpy the saddle lies below the separate products, so parting those takes more than this barrier.", "ωB97M-V": 145.8, "PBE0-D3(BJ)": 138.2, "r²SCAN-D4": 126.3, "ωB97M(2)": 149.5, "CCSD(T)": 149.2}, {"member": "GaMe2(NEtMe)", "ωB97M-V": 149.8, "PBE0-D3(BJ)": 145.8, "r²SCAN-D4": 133.0, "ωB97M(2)": 152.2, "CCSD(T)": 151.2}, {"member": "InMe2(NEtMe)", "ωB97M-V": 130.8, "PBE0-D3(BJ)": 127.1, "r²SCAN-D4": 113.6, "ωB97M(2)": 133.4, "CCSD(T)": 132.5}], "agreement": {"margin": 4.0, "all methods": {"on_each_member's_sign": {"agree": 4, "disagree": 0}, "on_each_pair's_order": {"agree": 5, "disagree": 0, "too_close_to_tell": 1}}, "PBE0-D3(BJ) against ωB97M-V": {"on_each_member's_sign": {"agree": 4, "disagree": 0}, "on_each_pair's_order": {"agree": 5, "disagree": 0, "too_close_to_tell": 1}, "mean_difference": -5.1, "mean_absolute_difference_as_percent_of_the_mean_size": 3.1, "mean_absolute_difference_in_changes_between_members_as_percent_of_their_mean_size": 4.3}, "r²SCAN-D4 against ωB97M-V": {"on_each_member's_sign": {"agree": 4, "disagree": 0}, "on_each_pair's_order": {"agree": 5, "disagree": 0, "too_close_to_tell": 1}, "mean_difference": -16.8, "mean_absolute_difference_as_percent_of_the_mean_size": 10.3, "mean_absolute_difference_in_changes_between_members_as_percent_of_their_mean_size": 6.0}, "ωB97M(2) against ωB97M-V": {"on_each_member's_sign": {"agree": 4, "disagree": 0}, "on_each_pair's_order": {"agree": 5, "disagree": 0, "too_close_to_tell": 1}, "mean_difference": 2.87, "mean_absolute_difference_as_percent_of_the_mean_size": 1.8, "mean_absolute_difference_in_changes_between_members_as_percent_of_their_mean_size": 1.4}, "CCSD(T) against ωB97M-V": {"on_each_member's_sign": {"agree": 4, "disagree": 0}, "on_each_pair's_order": {"agree": 5, "disagree": 0, "too_close_to_tell": 1}, "mean_difference": 2.37, "mean_absolute_difference_as_percent_of_the_mean_size": 1.4, "mean_absolute_difference_in_changes_between_members_as_percent_of_their_mean_size": 2.4}}}]}